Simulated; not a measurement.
{"property": "capture of carriers at a defect's level", "host": "wurtzite AlN", "formula": "AlN", "space_group": "P6_3mc", "defect": "Be on a site of Al next to Zr on a site of Al", "symbol": "Be_Al–Zr_Al", "level": "(+1/0)", "method": "Every value is calculated by DFT, and not measured, in our plane-wave PAW DFT code. Each is under its method's name: the screened hybrid HSE06; DD-r²SCAN, which is r²SCAN with a share of 1/ε∞ = 0.236 of unscreened exact exchange; the middle-range hybrid HISS; or plain r²SCAN, whose gap is too narrow. The cell has 160 sites, on r²SCAN's lattice, with one mean-value k-point and smooth cutoffs centred on 480 eV (HSE06 and HISS) and 510 eV (DD-r²SCAN and r²SCAN). Each charge's start came from a search of many sites, shapes and spins in r²SCAN and HSE06, on an earlier build. HSE06 relaxed those starts. To find two states that a downhill path joins, one charge's structure is then given the other charge and relaxed. Each method relaxed both states at those spins, and followed each along the line through the minima, with closed shells kept unpolarised. Lower electronic states were searched for at both minima's structures, and not at the other points. The points take a looser SCF tolerance than the default, which moved a test's energy by under 0.2 meV. Where the carrier leaves its orbital on the defect, the difference of the two curves is extended as a straight line. Levels have Kumagai and Oba's correction (Phys. Rev. B 89, 195205), and count from that method's own band edges. The ions beyond the cell are added, as a second vibration that a point charge displaces, to the relaxation energies, Huang–Rhys factors, light, barriers and cross-sections. Cross-sections follow Alkauskas, Yan and Van de Walle (Phys. Rev. B 90, 075202), on each method's anharmonic curves. All take HSE06's electron–phonon coupling with the bands within 26 meV of the edge, uncorrected for the cell's charge, and a point charge's Sommerfeld factor at HSE06's harmonic mean mass. That analysis is by our own code. There is no spin–orbit coupling, dispersion term, vibrational entropy or narrowing of the gap by vibrations.", "lab_check": {"result": "This kind missed most of the marks that were set before it was compared with measurements. Only its levels passed. The figures are HSE06's, mostly for Si, Ge and GaN, and no gate oxide or silicon nitride was checked.", "levels": "Passed in HSE06 and DD-r²SCAN, and missed in the other two. 55 of 57 were found, and missed by 0.13 eV on average (10% of the gap), and by up to 0.67. DD-r²SCAN's missed by 0.13, HISS's by 0.18 and r²SCAN's by 0.28. Differences within a host missed by 0.14 eV, which is 90% of their mean size, though those over 0.2 eV had the right sign in 93% of pairs. The only three in oxides (Ga₂O₃ and ZnO) were all about 0.4 eV too shallow (34 to 71% of their depth). HSE06's gaps of GaN and AlN are 8% too narrow, and the other hybrids' 5 to 16% too wide. Oxides' gaps may be further off.", "relaxation_energies": "Missed. 20 were too large by 0.17 eV on average (53% of the measured mean), as an offset and not a factor, and the other hybrids' were larger still. In GaN about 0.07 eV of that comes from how the measured ones are defined. Changes within a host were good to 28%, and those over 0.1 eV had the right sign in 96% of pairs. Ten phonon energies were 37% too low, largely as they leave out the ions beyond the cell.", "light": "Missed. All 16 energies were too low, by 0.45 eV on average (17%; DD-r²SCAN's missed by 12% and HISS's by 11%) and by up to 1.3 in ZnO, though changes over 0.2 eV within a host all had the right sign. Ten widths in GaN were within 11% on average, but their order was unreliable.", "cross_sections": "Missed badly. 30 of 44 got a value. The 16 that release under three times their relaxation energy were off by a median factor of 10, and by up to 10⁵. The other 14 were off by a median factor of about 6,000, and by up to 10¹⁰ or more, nearly all too low, as were all 7 at attractive centres.", "barriers": "Missed. The cross-sections' own had a value for only 11, which missed by 0.02 eV on average, or as much as their size. Of the 16 classical barriers on the curves, 8 were under 0.1 eV, and the rest were 0.12 to 2.3 eV. So a high barrier or a small cross-section here doesn't show that the real capture is slow."}, "known_error": "A random sample, of 69 levels of 25 defects, was repeated in HSE06 in a cell about twice as large, at one k-point. In gaps over 2 eV the levels moved by 0.3% of the gap on average, the relaxation energies by 1.5% of their mean and the barriers by 5% of theirs. In narrower gaps those were 1.3%, 7% and 27%, the last mostly in a few cases. Cross-sections typically moved under twofold, but at worst by over 10⁵ (in Ge). By the later, fuller set of those repeats, about one in nine distances between the minima, and one in seven Huang–Rhys factors, moved by 10% or more. Searching 26 crossings in all coordinates changed their barriers by about 20% of their mean, and lowered 5 by over 0.1 eV. In a small cell, VASP's HSE06 repeated 172 sums of the two relaxation energies to 0.3% of their mean in the wider gaps, and to 0.5% in the narrower. In one more it ended in another electronic state, and was 55% higher. A barrier that rests on an extended curve is rough. Searching 61 defects again, with three times the random moves, found a lower state at 7 of their 183 stable charges (4%).", "definitions": "Q is the mass-weighted distance along the straight line from the higher charge's minimum (x = 0) to the lower's (x = 1). A charge's relaxation energy is its energy at the other's structure above its own minimum. Its phonon energy is from the cell's curvature along Q about that minimum, and its Huang–Rhys factor counts the phonons in its relaxation. A barrier on the curves is the least classical energy at which the two states meet, with the carrier at its band's edge. Tunnelling or a crossing off the line can make a real activation energy far lower, and a repulsive centre's field adds to it. Marcus's is (released − λ)²/4λ, for the mean relaxation energy λ, where the two are within twofold. A capture is inverted if it releases more than the final charge's relaxation energy. Light's energies are vertical ones, between the level and that band's edge. They're given where they lie in the gap and both charges keep the carrier on the defect, and don't show that it glows. A width is at half height, for a Gaussian. It takes one vibration along the line for all those in the cell, and so is narrower than they would give wherever soft and stiff ones both take part. A cross-section is for direct capture by many phonons alone, into one final structure, and is the coefficient over √(3kT/m), with the density-of-states mass. It leaves out capture through excited or hydrogen-like states, other vibrations, Auger capture and light, so a real one can be far larger. The carrier is taken to be in its band, though many oxides trap holes by themselves. A host's atom between the sites, with an empty site beside it, has sometimes just swung aside by about 1 Å, with its bonds whole. A small v is a vacancy.", "notes_with_values_in_HSE06_unless_they_name_another_method": ["Some of these results are doubtful; see the notes after them."], "band_gap_eV": {"HSE06": 5.59, "DD-r²SCAN": 6.65, "HISS": 6.62, "r²SCAN": 4.91}, "level_above_valence_band_eV": {"HSE06": 0.52, "DD-r²SCAN": 1.09, "HISS": 1.04, "r²SCAN": 0.03}, "distance_between_the_minima_u½Å": {"HSE06": 2.2, "DD-r²SCAN": 2.25, "HISS": 2.3, "r²SCAN": 2.05}, "longest_move_of_an_atom_Å": {"HSE06": 0.49, "DD-r²SCAN": 0.5, "HISS": 0.51, "r²SCAN": 0.46}, "part_of_each_relaxation_energy_from_ions_beyond_the_cell_eV": 0.2, "states": [{"charge": 1, "net_spin_μB": 1, "structure_in_HSE06": "One Be lies 0.46 Å from a 4-fold site of Al, with 3 N at 1.68 to 1.72 Å. One Zr lies on a 4-fold site of Al, with 5 N at 2.02 to 2.90 Å. Those two atoms are 3.15 Å apart.", "relaxation_is_a_rough_one_from_an_extended_curve_in": "HSE06, DD-r²SCAN, HISS and r²SCAN", "relaxation_energy_eV": {"HSE06": 1.01, "DD-r²SCAN": 1.3, "HISS": 1.49, "r²SCAN": 0.82}, "phonon_energy_meV": {"HSE06": 45, "DD-r²SCAN": 47, "HISS": 48, "r²SCAN": 42}, "Huang_Rhys_factor": {"HSE06": 20.0, "DD-r²SCAN": 25.0, "HISS": 29.0, "r²SCAN": 17.0}}, {"charge": 0, "net_spin_μB": 0, "structure_in_HSE06": "One Be lies on a 4-fold site of Al, with 4 N at 1.78 to 1.86 Å. One Zr lies on a 4-fold site of Al, with 5 N at 2.00 to 2.91 Å. Those two atoms are 3.13 Å apart.", "relaxation_energy_eV": {"HSE06": 1.33, "DD-r²SCAN": 1.39, "HISS": 1.42, "r²SCAN": 1.22}, "phonon_energy_meV": {"HSE06": 65, "DD-r²SCAN": 64, "HISS": 64, "r²SCAN": 65}, "Huang_Rhys_factor": {"HSE06": 19.0, "DD-r²SCAN": 20.0, "HISS": 21.0, "r²SCAN": 18.0}}], "electron_capture": {"reaction": "Be_Al–Zr_Al(+1) + e⁻ → Be_Al–Zr_Al(0)", "centre": "attractive", "energy_released_eV": {"HSE06": 5.07, "DD-r²SCAN": 5.55, "HISS": 5.58, "r²SCAN": 4.88}, "barrier_on_the_curves_eV": {"HSE06": "over 2.5", "DD-r²SCAN": "over 2.5", "HISS": "over 2.5", "r²SCAN": "over 2.5"}, "Marcus's_barrier_eV": {"HSE06": "over 2.5", "DD-r²SCAN": "over 2.5", "HISS": "over 2.5", "r²SCAN": "over 2.5"}, "emitted_light_eV": {"HSE06": 3.74, "DD-r²SCAN": 4.17, "HISS": 4.16, "r²SCAN": 3.65}, "its_width_at_0_K_eV": {"HSE06": 0.55, "DD-r²SCAN": 0.56, "HISS": 0.56, "r²SCAN": 0.56}, "doubts_on_the_cross_section": "In HSE06 the capture releases over three times its relaxation energy, where one vibration gives far too little, and other routes usually take over. An attractive centre often captures much faster through its hydrogen-like states.", "direct_multiphonon_cross_section_at_300_K_cm²": {"HSE06": "under 1e-24", "DD-r²SCAN": "under 1e-24", "HISS": "under 1e-24", "r²SCAN": "under 1e-24"}, "in_HSE06": {"coupling_eV_per_u½Å": 0.013, "coupling_taken_at": "Be_Al–Zr_Al(+1)", "Sommerfeld_factor_at_300_K": 11.0}}, "hole_capture": {"reaction": "Be_Al–Zr_Al(0) + h⁺ → Be_Al–Zr_Al(+1)", "centre": "neutral", "energy_released_eV": {"HSE06": 0.52, "DD-r²SCAN": 1.09, "HISS": 1.04, "r²SCAN": 0.03}, "barrier_rests_on_an_extended_curve_in": "DD-r²SCAN, HISS and r²SCAN", "barrier_on_the_curves_eV": {"DD-r²SCAN": 0.01, "HISS": 0.05}, "Marcus's_barrier_eV": {"HSE06": 0.09, "DD-r²SCAN": 0.01, "HISS": 0.03, "r²SCAN": 0.24}, "absorbed_light_that_frees_the_carrier_eV": {"HSE06": 1.85, "DD-r²SCAN": 2.48, "HISS": 2.46, "r²SCAN": 1.25}, "doubts_on_the_cross_section": "A value over 2.7e-14 cm² passes what s-wave scattering allows at 300 K, so it only shows that the capture is very fast.", "direct_multiphonon_cross_section_at_300_K_cm²": {"HSE06": 5.1e-15, "DD-r²SCAN": 9.4e-14, "HISS": 2.8e-14, "r²SCAN": 1.1e-17}, "its_range_among_the_hybrids_in_decades": 1.3, "in_HSE06": {"coupling_eV_per_u½Å": 0.098, "coupling_taken_at": "Be_Al–Zr_Al(+1)", "Sommerfeld_factor_at_300_K": 1.0, "coefficient_at_300_K_cm³_per_s": 4.7e-08, "cross_section_cm²": {"150 K": 3.7e-15, "450 K": 7.5e-15}, "its_activation_energy_near_300_K_eV": 0.02}}, "agreement_between_methods": {"the_level_lies": {"in the gap's lower half": "HSE06, DD-r²SCAN, HISS and r²SCAN"}, "the_lower_barrier_on_the_curves_is": {"the hole's": "HSE06, DD-r²SCAN, HISS and r²SCAN"}, "the_electron's_capture_is": {"inverted": "HSE06, DD-r²SCAN, HISS and r²SCAN"}, "the_hole's_capture_is": {"not inverted": "HSE06, DD-r²SCAN, HISS and r²SCAN"}, "range_of_λ_among_the_hybrids_as_percent_of_its_mean": 22}, "atoms_in_HSE06": {"orbital_that_takes_the_carrier": "By Löwdin's projections at x = 0.4 and one k-point, which can make like atoms differ, it has 62% on N7 (mostly p), and 4% on the half of the atoms that is furthest from the defect.", "bonds_and_near_distances_that_change_most_Å_from_+1_to_0": ["N7–Be1 2.610 → 1.820", "N2–Be1 1.715 → 1.865", "N3–Be1 1.720 → 1.843", "N1–Be1 1.677 → 1.779", "Al1–N3 1.914 → 1.886", "Al2–N6 1.889 → 1.917"], "columns": "atom | place at x = 0, in Å from the defect's middle | move to x = 1, in Å | moments at x = 0 and 1, in μB | Bader charges likewise", "nearest_atoms": ["Be1 | -1.56 0.00 -0.18 | 0.00 0.00 0.48 | 0.02 0.00 | 1.72 1.72", "Zr1 | 1.56 0.00 0.18 | 0.00 0.00 0.01 | 0.00 0.00 | 2.36 2.35", "N1 | -3.00 -0.86 -0.32 | -0.01 -0.01 0.03 | 0.02 0.00 | -2.48 -2.47", "N2 | -0.14 -0.94 -0.37 | 0.03 -0.02 0.02 | 0.02 0.00 | -2.24 -2.20", "N3 | -1.48 1.71 -0.31 | 0.00 0.03 0.02 | 0.02 0.00 | -2.47 -2.47", "N4 | 1.62 1.96 -0.37 | 0.00 0.01 0.00 | 0.00 0.00 | -2.26 -2.27", "N5 | 3.29 -0.96 -0.36 | 0.00 0.00 0.00 | 0.00 0.00 | -2.27 -2.28", "N6 | 1.62 0.00 2.25 | 0.00 0.00 0.01 | 0.00 0.00 | -2.29 -2.28", "N7 | -1.48 0.00 2.43 | 0.00 0.00 -0.30 | 0.66 0.00 | -1.80 -2.48", "Al1 | -1.49 1.80 -2.22 | 0.00 -0.02 0.05 | 0.00 0.00 | 2.48 2.48", "Al2 | 0.10 -0.94 2.83 | -0.08 0.04 -0.06 | 0.03 0.00 | 2.48 2.48", "N8 | -3.04 -0.89 4.67 | 0.01 0.00 -0.02 | 0.04 0.00 | -2.45 -2.48"]}, "curves_in_HSE06": {"columns": "x | Q in u½Å | the cell's energy in eV above its own minimum, of Be_Al–Zr_Al(+1) | of Be_Al–Zr_Al(0). Brackets mark a point that the curve leaves out, as one charge's electrons are changing their state there or before it, and a dash one that wasn't obtained.", "points": ["-1.44 | -3.17 | 2.610 | 5.440", "-1.06 | -2.33 | 1.401 | 3.945", "-0.70 | -1.54 | 0.605 | 2.782", "-0.36 | -0.78 | 0.154 | 1.880", "0.00 | 0.00 | 0.000 | 1.135", "0.20 | 0.44 | 0.045 | 0.790", "0.40 | 0.88 | 0.172 | 0.496", "0.60 | 1.32 | 0.358 | 0.252", "0.80 | 1.76 | 0.561 | 0.075", "1.00 | 2.20 | (0.717) | 0.000", "1.29 | 2.83 | (1.040) | 0.266", "1.41 | 3.10 | – | 0.649", "1.56 | 3.42 | – | 1.476", "1.68 | 3.69 | – | 2.691"]}, "host_crystal": {"primitive_cell_Å": ["3.1071 0.0000 0.0000", "-1.5536 2.6908 0.0000", "0.0000 0.0000 4.9789"], "supercell_matrix": [[-4, 0, 0], [1, -2, 2], [2, 5, 0]], "nearest_image_Å": 12.4, "means_over_directions_in_r²SCAN": {"optical_permittivity": 4.24, "static_permittivity": 8.23, "mean_longitudinal_optical_phonon_meV": 113}, "masses_of_one_band_and_valley_in_HSE06": {"electron": {"density_of_states": 0.3, "harmonic_mean": 0.3}, "hole": {"density_of_states": 1.6, "harmonic_mean": 0.64}}}, "notes_on_the_results": {"notes_with_values_in_HSE06_unless_they_name_another_method": ["This Be_Al–Zr_Al(0) lies 0.07 eV above the lowest that was found at that charge, and so is metastable. The level between the two charges' lowest states is at 0.45 eV from the valence band's edge."]}, "run_times": ["HSE06 relaxation and search for lower electronic states in our DFT code, 4 runs (160 atoms): 18 to 25 s each on one H100.", "HSE06 in our DFT code: both charges' relaxations, the points of both curves, and the searches for lower electronic states (160 atoms): 198 s on one H100.", "HSE06 relaxation of the perfect supercell, and band edges in the primitive cell, in our DFT code (160 atoms): 16 s on one H200.", "HSE06 electron–phonon couplings with the band edges in our DFT code (160 atoms): 83 s on one H100.", "DD-r²SCAN in our DFT code: both charges' relaxations, the points of both curves, and the searches for lower electronic states (160 atoms): 148 s on one H100.", "DD-r²SCAN relaxation of the perfect supercell, and band edges in the primitive cell, in our DFT code (160 atoms): 17 s on one H200.", "HISS in our DFT code: both charges' relaxations, the points of both curves, and the searches for lower electronic states (160 atoms): 182 s on one H100.", "HISS relaxation of the perfect supercell, and band edges in the primitive cell, in our DFT code (160 atoms): 34 s on one H200.", "r²SCAN in our DFT code: both charges' relaxations, the points of both curves, and the searches for lower electronic states (160 atoms): 431 s on 32 vCPUs (AMD EPYC 9755).", "r²SCAN relaxation of the perfect supercell, and band edges in the primitive cell, in our DFT code (160 atoms): 12 s on one H200."]}